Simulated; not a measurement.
{"material": "amorphous Sc₂₉Ti₂₇Zr₂₅La₁₉ oxide", "nominal_atomic_percent": {"La": 6.88, "O": 63.77, "Sc": 10.51, "Ti": 9.78, "Zr": 9.06}, "how_its_cells_were_made": "The learned potential PET-MAD-S 1.6 cooled 6 melts of about 100 atoms (starting temperature 3900 to 4100 K) at 86 to 270 K/ps, with its pressure corrected to DFT's, to 45% of their starting temperature, and then to 300 K in a few ps. VASP, in r²SCAN+rVV10 without spin, then relaxed each glass's atoms and volume at 0 K. Springs kept the hot anions from pairing. So fast a quench leaves more disorder than a real glass has, and the composition may really crystallise or unmix.", "cell": "Number 6 of 6. One cell's values scatter about the glass's.", "atoms_in_the_cell": {"La": 6, "O": 62, "Sc": 10, "Ti": 10, "Zr": 9}, "structure": {"method": "A learned potential's quench, last relaxed in r²SCAN+rVV10 by our DFT code.", "cubic_cell_side_angstrom": 10.689, "positions_angstrom": {"La": [[9.91, 5.99, 3.73], [4.46, 1.29, 5.28], [5.25, 6.39, 1.04], [7.29, 2.62, 9.44], [9.04, 1.26, 1.93], [6.43, 5.85, 7.9]], "O": [[0.71, 4.78, 7.43], [0.53, 7.44, 1.95], [6.79, 9.51, 5.88], [9.15, 0.87, 10.08], [10.47, 7.59, 7.0], [3.86, 1.2, 10.33], [4.54, 0.38, 7.3], [4.42, 6.22, 9.45], [7.41, 10.41, 3.0], [2.34, 8.25, 6.96], [3.31, 3.26, 4.96], [7.42, 6.94, 5.91], [0.11, 1.81, 6.73], [3.72, 5.05, 3.18], [1.41, 10.25, 8.59], [0.96, 2.43, 4.37], [9.74, 3.13, 8.86], [6.32, 1.44, 0.87], [9.98, 8.06, 9.81], [5.08, 7.83, 7.22], [7.68, 3.85, 7.36], [3.77, 6.93, 4.85], [9.68, 9.9, 8.11], [5.95, 7.88, 3.1], [2.79, 2.58, 7.62], [1.15, 7.62, 4.71], [10.22, 5.51, 0.02], [9.38, 10.26, 5.6], [1.33, 1.89, 9.8], [6.24, 2.36, 3.73], [1.81, 10.5, 0.94], [1.73, 10.61, 5.42], [4.31, 9.5, 9.29], [6.68, 0.07, 9.37], [9.38, 9.65, 1.29], [6.81, 1.71, 6.1], [3.34, 5.37, 7.0], [9.37, 4.55, 5.69], [7.56, 8.47, 8.21], [5.35, 9.32, 1.02], [7.57, 7.99, 0.22], [8.79, 3.28, 0.75], [3.41, 2.71, 1.79], [4.45, 0.7, 2.85], [0.0, 0.14, 3.3], [1.15, 5.13, 2.26], [1.57, 5.07, 4.84], [8.82, 6.0, 8.41], [8.98, 1.89, 4.44], [1.7, 7.39, 9.3], [8.93, 8.08, 3.9], [2.5, 8.96, 3.15], [5.99, 4.09, 1.62], [4.29, 9.49, 4.89], [8.2, 4.25, 3.35], [5.24, 3.69, 8.89], [5.78, 4.75, 5.44], [8.37, 6.32, 1.79], [2.04, 4.52, 10.24], [0.82, 2.49, 1.57], [3.14, 7.02, 1.29], [7.28, 5.32, 10.34]], "Sc": [[0.16, 3.6, 10.58], [5.91, 9.66, 7.76], [1.41, 6.34, 0.39], [3.07, 0.73, 8.52], [2.37, 6.72, 3.18], [1.48, 3.34, 6.17], [4.42, 9.44, 2.81], [8.51, 9.55, 9.83], [5.67, 7.81, 5.18], [1.49, 6.41, 6.38]], "Ti": [[8.75, 6.55, 10.31], [5.31, 2.29, 2.17], [0.45, 8.58, 8.43], [0.06, 0.9, 5.0], [5.31, 0.0, 10.61], [2.23, 1.53, 0.72], [9.52, 4.54, 7.57], [4.03, 5.04, 5.06], [2.45, 8.99, 5.16], [7.78, 4.55, 1.6]], "Zr": [[10.54, 1.04, 8.6], [3.38, 4.24, 8.71], [8.64, 8.43, 6.48], [3.57, 7.81, 8.58], [7.69, 0.38, 4.88], [7.85, 8.51, 2.32], [0.64, 9.38, 2.11], [7.57, 3.5, 5.24], [2.08, 3.61, 3.09]]}}, "density": {"method": "The volume that VASP's r²SCAN+rVV10 gave after the learned potential's quench.", "known_error": "It was 4% from the measured density (root mean square) in 45 oxide glasses and dense films.", "g_per_cm3": 4.86}, "thermal_conductivity": {"method": "Calculated by the harmonic theory of Allen and Feldman, in r²SCAN+rVV10 without spin, by our plane-wave PAW DFT code. That relaxed the cell's atoms again at its volume, to 0.003 eV/Å, and found its force constants by perturbation theory, at 500 eV and Γ. They were interpolated to 4×4×4 wavevectors, with the long-ranged forces of the Born charges. A mode's diffusivity sums its couplings to the others by the heat flux, and we gave that sum's delta function a Gaussian's standard deviation of 1.2 meV, which is four spacings of the lower half of the modes. The modes have Bose–Einstein statistics, and the structure is frozen at every temperature. Anharmonicity, the long free paths of sound waves, any electrons' heat and a film's interfaces are left out.", "known_error": "It usually reads low, and it failed its check on films. For about 55 bulk oxide glasses at room temperature, it gave a median 0.8 of the measured value, and 0.65 to 1.1 for eight in ten. About a quarter of those were measured as diffusivities, which we multiplied by our own heat capacities. For 19 oxide and nitride films the median was 0.8 too, but that range was 0.5 to 1.6, and it predicted the changes between one laboratory's films no better than assuming none. In–Zn and In–Ga–Zn oxides read 0.45 to 0.75, and no oxide of Hf or Zr could be checked. Other temperatures are nearly unchecked, and the cold values can be much lower still, as Si₃N₄'s was at 100 K.", "at_300_k_w_per_m_k": 1.02, "along_x_y_and_z_at_300_k_w_per_m_k": [0.963, 1.07, 1.01], "by_temperature_w_per_m_k": {"100 K": 0.466, "150 K": 0.681, "200 K": 0.835, "250 K": 0.942, "300 K": 1.02, "400 K": 1.11, "500 K": 1.16, "600 K": 1.19}}, "dielectric_response": {"method": "Perturbation theory in r²SCAN+rVV10 by our DFT code, on a shifted 2×2×2 mesh, with the ions' part from the harmonic modes at Γ. One soft mode can dominate that part in a cell.", "known_error": "These weren't themselves checked against measurements. In 356 oxide cells both constants were a median 2% above those of a method in VASP, whose static constant erred by about 25% against measured oxides. That one was 1.6 to 1.8 times too high for five of nine films with much La or Zr, and only 0.4 to 0.6 of the four highest measured constants, those of Nb₂O₅, SrTa₂O₆, LaLuO₃ and a bismuth borate.", "electronic_dielectric_constant": 4.72, "static_dielectric_constant": 24.8, "mean_born_charges_e": {"La": 4.33, "O": -2.57, "Sc": 3.84, "Ti": 4.91, "Zr": 5.07}}, "notes_on_the_results": {"remarks": ["2 of the 6 melts showed Bragg peaks at first, and ended amorphous only when cooled again, faster."]}, "run_times": ["r²SCAN+rVV10 relaxation, perturbation theory with a field and Allen–Feldman sums in our DFT code (97 atoms): 586 s on 16 vCPUs (AMD EPYC)."]}